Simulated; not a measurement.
{"formula": "HfP2O7", "space_group": "Pa-3", "property": "Seebeck coefficient against doping and temperature", "of": {"carriers": "holes"}, "method": {"name": "Boltzmann equation at a constant relaxation time, on HSE06's bands with spin–orbit coupling, as our own script fitted them to its levels and r²SCAN's", "program": "The DFT code and BoltzTraP2 26.3.1", "known_error": "In our only tests with gaps over 1 eV in r²SCAN, on three oxides and TiCoSb, whose gaps reach 2.2 eV, it fell short of all 14 measured coefficients, typically by a third. Our checks add no k-points between the lines that a note describes, so a value can occasionally be off by several times what they show, above all where many bands cross near an edge, as in a supercell."}, "notes": ["Each mass is that of one parabolic band with as many holes and the same conductivity or Seebeck coefficient.", "While one sign of carrier conducts, the coefficient depends on how the relaxation time changes with energy, and not on its length. The second set of values has scattering in proportion to the density of states, which in doped crystals missed measurements by more, nearly always falling short, and sometimes had the wrong sign.", "Doping only moves the Fermi level in the static crystal's bands, which is crude at 10²¹ per cm³. Phonon drag and polarons are left out, and whether the crystal can be so doped or so heated isn't calculated.", "The remaining notes are on the crystal's structure and ground state.", "The gap in r²SCAN is typically 20 to 30% too narrow, by our tests."], "caution": "Some of these results are doubtful; see the notes after them.", "structure": {"cell": {"a": 8.427}, "sites": [["Hf", "4a", 0, 0, 0], ["P", "8c", 0.3922, 0.3922, 0.3922], ["O", "4b", 0.5, 0.5, 0.5], ["O", "24d", 0.0572, 0.7228, 0.4205]], "relaxed_in": "r²SCAN", "starting_structure": "a calculated one from the Materials Cloud three-dimensional crystals database, as copied in the data set Massive Atomic Diversity"}, "values": {"net_doping_per_cm3": [1e+18, 1e+19, 1e+20, 1e+21], "seebeck_coefficient_microvolt_per_K": {"300 K": [793, 594, 396, 195], "600 K": [830, 632, 433, 233], "900 K": [865, 667, 468, 270]}, "seebeck_coefficient_with_scattering_by_density_of_states_microvolt_per_K": {"300 K": [803, 604, 406, 209], "600 K": [853, 654, 456, 257], "900 K": [884, 686, 488, 289]}, "conductivity_over_relaxation_time_1e18_per_ohm_m_s": {"300 K": [0.0028, 0.028, 0.28, 2.6], "600 K": [0.0018, 0.018, 0.18, 1.7], "900 K": [0.0014, 0.014, 0.14, 1.3]}, "fermi_level_below_the_valence_band_top_eV": {"300 K": [-0.2, -0.14, -0.08, -0.02], "600 K": [-0.43, -0.32, -0.2, -0.07], "900 K": [-0.68, -0.5, -0.32, -0.14]}, "conductivity_mass_in_electron_masses": {"300 K": [10, 10, 10, 11], "600 K": [16, 16, 16, 17], "900 K": [20, 20, 20, 21]}, "seebeck_mass_in_electron_masses": {"300 K": [10, 10, 10, 9.2], "600 K": [6.8, 6.8, 6.7, 6.3], "900 K": [5.9, 5.9, 5.9, 5.7]}, "highest_power_factor_over_relaxation_time_1e10_W_per_m_K2_s": {"300 K": 9.7, "600 K": 9.2, "900 K": 9.7}, "doping_at_that_power_factor_per_cm3": {"300 K": 1e+21, "600 K": 1e+21, "900 K": 1e+21}, "seebeck_coefficient_at_that_power_factor_microvolt_per_K": {"300 K": 195, "600 K": 233, "900 K": 270}, "gap_of_these_bands_eV": 7.2}, "ground_state": {"method": "r²SCAN", "program": "dft", "energy_above_hull_meV_per_atom": 18, "magnetic_order": "none"}, "notes_on_the_results": {"notes": ["The holes are so heavy that they may hop rather than move in bands, which the calculation assumes.", "The bands are r²SCAN's, corrected by a fit to HSE06's own levels at 24 k-points. Near the edges the fit misses a point that is left out of it by about 1 meV, on average.", "The bands have a gap of 7.20 eV, against a gap of 5.96 eV in r²SCAN with spin–orbit coupling.", "Within 0.3 eV of their top, the valence bands have maxima at X (3 valleys, shared by 2 bands), at M (3 valleys, 0.11 eV lower), at M (one valley, 0.21 eV lower), at M (one valley, 0.23 eV lower) and further off at other points. Valleys with a barrier of under 15 meV between them count as one. Where two bands cross, the interpolation can make the crossing look like a valley.", "The sums count the calculated bands' states within 1.2 eV of the band edges, with BoltzTraP2's limit on the Fermi function's argument (fd._FD_XMAX) set to 60. For the second set, our script finds the mean squared velocity at each energy in bins of 0.005 meV, on up to eight randomly shifted k-meshes.", "BoltzTraP2 interpolated the bands from 126 k-points that symmetry leaves distinct, and misses further points near the edges by about 1 meV. The crystal's lattice planes lie up to 8.4 Å apart, so each k-point near a band edge was put on a line of 20 across the zone, at right angles to those planes. As a check, the sums were repeated with lines of half as many, with other random shifts. That changes the given tables of Seebeck coefficients and conductivities by 4% or less, with a coefficient's size taken as at least 86 μV/K and at most 500.", "The highest power factor is sought among the dopings of 10¹⁷ to 10²¹ per cm³ that give the coefficient the carriers' own sign, and leave the Fermi level within 0.5 eV of the gap. At 300, 600 and 900 K it is still rising at one of those limits.", "The remaining notes are on the crystal's structure and ground state.", "The crystal lies 18 meV per atom above another structure of this formula, one from the Materials Project in space group P2_1/c."]}, "run_times": {"this_property": ["r²SCAN+SOC single point with band energies, 3 runs (40 atoms, 3×3×3 k-mesh): from 28 s (bands at 4 k-points) to 3.1 min (bands at 42 k-points) on 16 vCPUs (Intel Xeon), summing to 4.1 min.", "Gaussian-process model of a hybrid's correction to the bands, 3 runs: 1 to 2 s each on 4 vCPUs (Intel Xeon), summing to 4 s.", "HSE06+SOC single point with band energies, 4 runs (40 atoms, 2×2×2 k-mesh, light settings): from 2.0 min (bands at 2 k-points) to 4.5 min (bands at 6 k-points) on 32 vCPUs (Intel Xeon), summing to 12 min.", "r²SCAN+SOC single point with band energies, 3 runs (40 atoms, 3×3×3 k-mesh, bands at 37 k-points): 71 s to 5.0 min each on 16 vCPUs (Intel Xeon), summing to 9.1 min.", "BoltzTraP2, band interpolation and Boltzmann transport, 2 runs (40 atoms, 35 bands): 34 s (56 irreducible k-points) and 38 s (126 irreducible k-points) on 4 vCPUs (AMD EPYC).", "BoltzTraP2, band interpolation and search for valleys (40 atoms, 35 bands, 21 irreducible k-points): 2 s on 4 vCPUs (AMD EPYC).", "Together these used 10 vCPU-hours."]}}